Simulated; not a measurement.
{"formula": "MgCu6Al8", "space_group": "R-3", "property": "relaxed structure and formation energy", "method": {"name": "r²SCAN", "program": "dft", "known_error": "On alloys and other crystals with few anions or none in our tests, it missed measured formation enthalpies by 0.05 eV per atom and volumes by 1.5% on average. Its competing phases and elements may have used any of our builds. Put on one zero, their energies agreed within 0.13 meV per atom in nine of ten, but about one magnetic run in fifty ended in another state."}, "notes": ["A learned potential took the relaxation's first steps, and DFT finished it. No distortion of lower symmetry was looked for, except any that an order of spins or orbitals brings, so the crystal may be unstable against one.", "The hull is built from a list of measured and predicted phases of these elements, in the same method. Most of those were relaxed by a learned potential and then loosely by DFT, which in a few left the potential's cell as it was.", "In our tests the cohesive energies of 22 transition metals missed by 0.4 eV per atom on average, and a compound carries its elements' errors in proportion.", "The states at the Fermi level are averaged over about 0.1 eV.", "A label such as Al1 counts that element's sites, in the structure's order.", "The formation energy is relative to hcp Mg, fcc Cu and fcc Al.", "Our list of phases has no other structure of this formula, so none was compared."], "values": {"formation_energy_eV_per_atom": -0.197, "energy_above_hull_meV_per_atom": 35, "cohesive_energy_eV_per_atom": 3.78, "band_gap_eV": 0.0, "states_at_fermi_level_per_eV_per_atom": 0.25, "unenhanced_sommerfeld_coefficient_mJ_per_K2_per_mol_of_atoms": 0.58, "density_g_per_cm3": 4.65, "volume_Å3_per_atom": 14.81, "magnetic_order": "none", "dimensions_of_bonding": 3, "is_polar": false, "nearest_neighbours_Å": {"Cu–Al": 2.43, "Mg–Cu": 2.57}, "neighbours": {"Mg": "6 Cu at 2.57 Å and 6 Al at 2.98 Å", "Cu": "7 Al at 2.43 to 2.64 Å, 1 Mg at 2.57 Å and 3 Cu (1 at 2.75 and 2 at 2.88 Å)", "Al1": "6 Cu (3 at 2.49 and 3 at 2.50 Å) and 6 Al (3 at 2.96 and 3 at 2.97 Å)", "Al2": "5 Cu at 2.43 to 2.64 Å, 5 Al at 2.80 to 2.97 Å and 1 Mg at 2.98 Å"}, "lowest_mixture_of_other_formulas": [{"formula": "CuAl2", "space_group": "Fm-3m", "share_of_atoms": 0.5, "formation_energy_eV_per_atom": -0.211, "structure_is_from": "the Materials Project"}, {"formula": "Mg2Cu6Al5", "space_group": "Pm-3", "share_of_atoms": 0.433, "formation_energy_eV_per_atom": -0.255, "structure_is_from": "the Materials Project"}, {"formula": "CuAl", "space_group": "C2/m", "share_of_atoms": 0.067, "formation_energy_eV_per_atom": -0.238, "structure_is_from": "the Materials Project"}], "energy_above_that_mixture_meV_per_atom": 35}, "structure": {"cell": {"a": 7.213, "c": 14.791}, "sites": [["Mg", "3a", 0, 0, 0], ["Cu", "18f", 0.0001, 0.3406, 0.9489], ["Al", "6c", 0, 0, 0.3343], ["Al", "18f", 0.0007, 0.6651, 0.8819]], "relaxed_in": "r²SCAN", "before_relaxation": {"source": "a calculated one from the Alexandria database", "space_group": "R-3", "cell": {"a": 7.279, "c": 14.939}, "sites": [["Mg", "3a", 0, 0, 0], ["Cu", "18f", 0.0001, 0.3407, 0.9487], ["Al", "6c", 0, 0, 0.3329], ["Al", "18f", 0.0006, 0.6655, 0.8819]]}}, "notes_on_the_results": {"notes": ["No lower state came from starting with parallel spins."]}, "run_times": {"relaxation_and_ground_state": ["The learned potential PET-MAD, first guess at the structure, which DFT may not use (15 atoms): 8 s on 4 vCPUs (AMD EPYC).", "r²SCAN single point, 2 runs (15 atoms): 10 s (162 k-points, light settings) and 11 s (50 k-points, spin-polarised) on 4 vCPUs (Intel Xeon).", "r²SCAN single point, 3 runs (15 atoms): from 6 s (162 k-points, spin-polarised, light settings) to 17 s (500 k-points) on 16 vCPUs (Intel Xeon), summing to 34 s.", "r²SCAN relaxation, 2 runs (15 atoms): 10 s (162 k-points, 5 steps) and 20 s (500 k-points, 4 steps) on 16 vCPUs (Intel Xeon).", "r²SCAN single point with band energies (15 atoms, 6×6×6 k-mesh, bands at 172 k-points): 18 s on 16 vCPUs (Intel Xeon).", "Together these used 24 vCPU-minutes."]}}